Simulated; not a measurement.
{"formula": "TlV2Cl8", "space_group": "C2/m", "property": "magnetic moments under pressure", "method": {"name": "r²SCAN+U+rVV10 (U = 1 eV on V), from cells of slightly less and more volume with the shape and atoms relaxed, at 0 K", "program": "dft", "known_error": "In our tests of r²SCAN on three strongly magnetic metals, the net moment's fall with pressure was within 12% of the measured one in two of them, but three times too small in YFe₂, and in 29 crystals whose d ln m/d ln V was 1 or more, another meta-GGA found no magnetic order in half, and typically differed by a factor of two in the rest."}, "notes": ["Its molecules, chains or layers are only weakly bound to one another, so the modulus, and any slope per GPa, is rough.", "The values leave out spin–orbit coupling.", "The remaining notes are on the crystal's structure and ground state.", "r²SCAN+U+rVV10 can choose the wrong magnetic order, or give one to a crystal that really has none."], "caution": "The crystal's structure or ground state is in some doubt; see the notes after the results.", "structure": {"cell": {"a": 12.653, "b": 6.789, "c": 7.893, "beta": 108.55}, "sites": [["Tl", "2a", 0, 0, 0], ["V", "4i", 0.2058, 0, 0.6888], ["Cl", "4i", 0.1735, 0, 0.3988], ["Cl", "4i", 0.3858, 0, 0.8176], ["Cl", "8j", 0.1265, 0.249, 0.7754]], "relaxed_in": "r²SCAN+U+rVV10 (U = 1 eV on V)", "starting_structure": "a calculated one from the Alexandria database"}, "values": {"log_moment_slope_with_log_volume": -0.02, "hydrostatic_bulk_modulus_GPa": 13.3}, "ground_state": {"method": "r²SCAN+U+rVV10", "program": "dft", "energy_above_hull_meV_per_atom": 115, "magnetic_order": "ferromagnetic", "kind_of_order_is_decided_in_this_method": false}, "notes_on_the_results": {"notes": ["With 2% less and more volume (steps of 0.02 in ln V), and the shape and atoms relaxed, in the same magnetic order, the pressure changes by +0.29 and −0.24 GPa, which is a bulk modulus of 13.3 GPa. Each 1% of volume changes a by 0.28%, b by 0.43% and c by 0.25%, and the angles too.", "The integral of the spin density's size, which is 0.34 μB per atom, changes by +0.03% when squeezed and by −0.04% when stretched, so d ln m/d ln V is −0.02. The net moment doesn't change.", "The remaining notes are on the crystal's structure and ground state.", "The magnetic order is undecided, since the lowest states are too close to rank with confidence.", "The ground state's Fermi level lies about 0.2 eV below a gap of about 1.4 eV, with 1 hole between them for every 11 atoms.", "The crystal comes out as a metal with its U, which suits insulators: a U favours moments, and an order of charges or orbitals that would open a gap can be missed."]}, "run_times": {"this_property": ["r²SCAN+U+rVV10 relaxation in a fixed cell, 7 runs (11 atoms, 300 k-points, spin-polarised): from 26 s (1 step) to 95 s (4 steps) on 16 vCPUs (Intel Xeon), summing to 7.4 min."]}}